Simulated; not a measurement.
{"formula": "Sr6ZnBi2", "space_group": "P-62m", "property": "magnetic moments under pressure", "method": {"name": "r²SCAN+rVV10, from cells of slightly less and more volume with the shape and atoms relaxed, at 0 K", "program": "dft", "known_error": "In our tests of r²SCAN on three strongly magnetic metals, the net moment's fall with pressure was within 12% of the measured one in two of them, but three times too small in YFe₂, and in 29 crystals whose d ln m/d ln V was 1 or more, another meta-GGA found no magnetic order in half, and typically differed by a factor of two in the rest."}, "notes": ["The values leave out spin–orbit coupling.", "The remaining notes are on the crystal's structure and ground state.", "r²SCAN+rVV10 can give a metal moments that are too large, or that the real one lacks, and can choose the wrong order."], "values": {"log_moment_slope_with_log_volume": 0.3, "hydrostatic_bulk_modulus_GPa": 26.3}, "structure": {"cell": {"a": 8.918, "c": 4.983}, "sites": [["Sr", "3f", 0.4106, 0, 0], ["Sr", "3g", 0.7475, 0, 0.5], ["Zn", "1a", 0, 0, 0], ["Bi", "2d", "1/3", "2/3", 0.5]], "relaxed_in": "r²SCAN+rVV10", "starting_structure": "a calculated one from the Alexandria database"}, "ground_state": {"method": "r²SCAN+rVV10", "program": "dft", "energy_above_hull_meV_per_atom": 43, "magnetic_order": "ferromagnetic"}, "notes_on_the_results": {"notes": ["With 2% less and more volume (steps of 0.02 in ln V), and the shape and atoms relaxed, in the same magnetic order, the pressure changes by +0.55 and −0.50 GPa, which is a bulk modulus of 26.3 GPa. Each 1% of volume changes a by 0.30% and c by 0.40%.", "The integral of the spin density's size, which is 0.20 μB per atom, changes by −0.65% when squeezed and by +0.54% when stretched, so d ln m/d ln V is 0.30. The net moment changes by +0.001 and −0.003 μB per formula unit."]}, "run_times": {"this_property": ["r²SCAN+rVV10 relaxation in a fixed cell, 7 runs (9 atoms, 360 k-points, spin-polarised, 2 steps): 53 s to 1.7 min each on 16 vCPUs (Intel Xeon), summing to 9.0 min."]}}